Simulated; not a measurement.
{"formula": "FeNi", "space_group": "Fd-3m", "property": "band gap", "method": {"name": "HSE06, without phonons or spin–orbit coupling", "program": "dft", "known_error": "In our tests HSE06 closed several narrow gaps, of up to 0.3 eV, and an optical one of 0.75 eV. A zero can also be false where the real crystal has a lower symmetry."}, "notes": ["The remaining notes are on the crystal's structure and ground state.", "r²SCAN puts the magnetic metals Cr, Fe and Co too low in energy beside many of their compounds, so one that has been made can seem unstable, most of all where that element is among its competing phases.", "r²SCAN can give a metal moments that are too large, or that the real one lacks, and can choose the wrong order."], "caution": "The crystal's structure or ground state is in some doubt; see the notes after the results.", "structure": {"origin_choice": 2, "cell": {"a": 5.638}, "sites": [["Fe", "8a", 0.125, 0.125, 0.125], ["Ni", "8b", 0.375, 0.375, 0.375]], "relaxed_in": "r²SCAN", "starting_structure": "a calculated one from the Alexandria database"}, "values": {"band_gap_eV": 0.0}, "ground_state": {"method": "r²SCAN", "program": "dft", "energy_above_hull_meV_per_atom": 98, "band_gap_eV": 0.0, "magnetic_order": "ferromagnetic"}, "notes_on_the_results": {"notes": ["It isn't counted as a half-metal in HSE06: the minority spin has a gap of 0.15 eV, but the Fermi level lies at or beyond its upper edge.", "The remaining notes are on the crystal's structure and ground state.", "The crystal lies 98 meV per atom above another structure of this formula, a measured one (COD 9010017) in space group P4/mmm."]}, "run_times": {"this_property": ["HSE06 single point with band energies, 2 runs (4 atoms, 7×7×7 k-mesh, spin-polarised): 9 s (bands at 1 k-point) and 19 s (bands at 8 k-points) on 16 vCPUs (Intel Xeon).", "HSE06 single point (4 atoms, 7×7×7 k-mesh, spin-polarised): 16 s on 16 vCPUs (Intel Xeon).", "Together these used 12 vCPU-minutes."]}}